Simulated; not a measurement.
{"molecule": "MoHCl", "what": "The cross section and rate for the ionisation of chlorohydridomolybdenum by electrons, with its polarisability, in the gas", "formula": "HClMo", "about": "Each species is calculated as one molecule in vacuum, in its lowest form found. Molecules are chosen to fill series, and some have never been made.", "series": ["The ions of MHCl, in the gas", "The ions of MoClX, in the gas", "The ions of MoHX, in the gas", "The ions of MoOₙHCl, in the gas", "The ions of MoHₙCl, in the gas", "The ions of MoH₂₋ₙClₙ, in the gas", "The ions of MoHClₙ, in the gas"], "method": {"structure": "The lowest form found of the neutral, a quintet, from starts that the learned potential OrbMol-v2 proposed. It was relaxed in ωB97X-D3(BJ), in PySCF.", "cross_section": "The binary-encounter-Bethe (BEB) model of Kim and Rudd (Phys. Rev. A 50, 3954), a formula with no fitted constant, on the binding and kinetic energies of Hartree–Fock orbitals from PySCF 2.15.1. Those are in def2-TZVP. The level with the largest share (93%) of the orbital that ωB97X-D3(BJ)'s ion lacks is moved to ωB97M-V's vertical ionisation energy, as is any that lies above that, and the others keep Hartree–Fock's energies, which are often too deep. The rates depend strongly on those levels, so they're rougher than the peak. It's the total over all the ions that a collision gives, but leaves out excitation followed by autoionisation. Orbitals of like energies are listed together. Atoms beyond Ne have that basis uncontracted, and SBKJC core potentials, after Huo and Kim (Chem. Phys. Lett. 319, 576). Ionisation from those cores is left out.", "on_G₀W₀'s_levels": "The same sum, on ωB97X-D3(BJ)'s orbitals in that basis, with their binding energies from PySCF's G₀W₀ (density-fitted, by analytic continuation), and with no level moved. Each estimates a band of the photoelectron spectrum, without spin–orbit coupling, though beyond about 20 eV a real band often breaks up into satellites. Levels that DFT puts deeper than 40 eV only keep DFT's energies, and are marked so. A level's make-up is Löwdin's, in the free atoms' orbitals. Each spin has levels of its own, which only roughly stand for the ion's multiplets.", "dipole_and_polarisability": "ωB97M-V without its VV10 term, in PySCF, with all electrons in x2c-TZVPPall and diffuse functions. The polarisability is the electronic part alone, from the dipole in small static fields."}, "checks_against_measurements": ["On 1 measured peak cross section of a transition metal's compound, BEB on Hartree–Fock's levels is off by 0.30 Å² (2.0%), but that is too few to judge. BEB on G₀W₀'s levels is off by 9.7%.", "The rates, and the cross sections away from the peak, aren't checked.", "On 23 measured first photoelectron bands of transition metals' compounds (mostly closed shells), G₀W₀ is off by a mean of 0.25 eV (2.6%) and at most 0.7 eV, which passes the limit of 5% that was set beforehand. Their deeper levels aren't checked.", "On 16 measured polarisabilities (of hydrides, halides, three metallocenes and OsO4), ωB97M-V is off by a mean of 0.31 Å³ (3.6%), which passes the limit of 6% that was set beforehand, as do its trends. It had no case like this one, so this counts as unchecked."], "vertical_ionisation_energy_eV": {"ωB97M-V": 8.57, "PBE0-D3(BJ)": 8.66, "r²SCAN-D4": 8.73, "B2GP-PLYP-D3(BJ)": 8.61, "CCSD(T)": 8.67}, "Hartree–Fock_orbitals_[binding_eV,kinetic_eV,electrons]": [[9.7, 32.7, 1, "moved to the ionisation energy"], [10.2, 42.8, 1], [10.7, 37.3, 1], [11.5, 53.2, 1], [11.7, 19.8, 1], [12.0, 22.1, 2], [12.0, 34.5, 1], [12.8, 31.6, 1], [13.1, 25.1, 1], [13.2, 34.2, 1], [13.6, 32.1, 1], [28.1, 15.7, 2], [46.1, 51.4, 1], [47.3, 50.3, 2], [53.8, 49.4, 3], [79.0, 33.1, 1], [84.3, 32.3, 1]], "BEB_cross_section_Å²": {"10 eV": 0.136, "12 eV": 0.528, "15 eV": 2.04, "20 eV": 4.36, "30 eV": 7.0, "50 eV": 8.8, "70 eV": 9.05, "100 eV": 8.65, "200 eV": 6.73, "500 eV": 3.9, "1000 eV": 2.35}, "its_peak": {"eV": 67, "Å²": 9.05}, "BEB_rate_coefficient_for_Maxwellian_electrons_m³_per_s": {"kT = 2 eV": {"value": 3.5e-16, "with_the_methods'_highest_and_lowest_ionisation_energies": [3.3e-16, 3.5e-16]}, "kT = 3 eV": {"value": 2.6e-15, "with_the_methods'_highest_and_lowest_ionisation_energies": [2.5e-15, 2.6e-15]}, "kT = 5 eV": {"value": 1.6e-14, "with_the_methods'_highest_and_lowest_ionisation_energies": [1.5e-14, 1.6e-14]}, "kT = 10 eV": {"value": 7.3e-14, "with_the_methods'_highest_and_lowest_ionisation_energies": [7.2e-14, 7.3e-14]}}, "on_G₀W₀'s_levels": {"G₀W₀_levels_[binding_eV,kinetic_eV,electrons,make-up]": [[8.8, 36.8, 1, "57% Mo 4d, 28% Mo 5s"], [8.8, 48.4, 1, "70% Mo 4d, 28% Cl 3p"], [9.2, 48.2, 1, "79% Mo 4d"], [9.5, 52.0, 1, "99% Mo 4d"], [10.9, 21.1, 1, "48% H 1s, 32% Cl 3p"], [11.3, 25.9, 1, "39% H 1s, 27% Mo 4d"], [11.4, 23.1, 2, "78% Cl 3p"], [12.0, 27.6, 2, "62% Cl 3p, 31% Mo 4d"], [12.4, 26.0, 1, "83% Cl 3p"], [12.7, 28.7, 1, "73% Cl 3p"], [23.9, 15.8, 2, "92% Cl 3s"], [43.3, 50.7, 2, "100% Mo 4p", "DFT's"], [43.9, 49.8, 1, "98% Mo 4p", "DFT's"], [46.6, 49.9, 3, "99% Mo 4p", "DFT's"], [71.0, 33.2, 1, "99% Mo 4s", "DFT's"], [73.4, 33.0, 1, "99% Mo 4s", "DFT's"]], "BEB_cross_section_Å²": {"10 eV": 0.265, "12 eV": 0.985, "15 eV": 2.89, "20 eV": 5.44, "30 eV": 8.33, "50 eV": 10.2, "70 eV": 10.4, "100 eV": 9.83, "200 eV": 7.57, "500 eV": 4.36, "1000 eV": 2.62}, "its_peak": {"eV": 64, "Å²": 10.4}, "BEB_rate_coefficient_for_Maxwellian_electrons_m³_per_s": {"kT = 2 eV": 5.3e-16, "kT = 3 eV": 3.7e-15, "kT = 5 eV": 2e-14, "kT = 10 eV": 8.9e-14}, "agreement": "Its first level, at 8.76 eV, is 2% above ωB97M-V's vertical ionisation energy without its spin–orbit shift. Its peak is 15% above that on Hartree–Fock's levels, and its rate at kT = 3 eV is 42% above theirs."}, "in_ωB97M-V": {"dipole_moment_D": 3.79, "mean_polarisability_Å³": 9.4}, "atoms_in_ωB97X-D3(BJ)_Å": "Mo 0.000 0.000 0.000; H -0.228 -1.683 0.184; Cl 1.835 0.821 1.052", "run_times": ["ωB97X-D3(BJ) relaxations of a neutral species, with its vibrations, and its single points in four functionals and with spin–orbit coupling, and its ions at that structure, its Hartree–Fock orbitals and its dipole in small fields, in PySCF (3 atoms): 298 s on 4 vCPUs (Intel Xeon).", "ωB97X-D3(BJ) single points of a neutral and its cation, with the neutral's Hartree–Fock orbitals and G0W0 levels, in PySCF (3 atoms): 32 s on 4 vCPUs (Intel Xeon)."]}